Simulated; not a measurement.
{"formula": "YAsO3", "space_group": "R3m", "property": "electric field gradients and quadrupole couplings", "method": {"name": "r²SCAN", "program": "dft", "known_error": "In our tests on 74 crystals, 83 quadrupole couplings of various elements lay typically 10% from the measured ones, and within 25% four times in five, though small ones can be far off."}, "notes": ["The gradients are for atoms at rest. Vzz is the tensor's principal value of largest size. A coupling is the size of eQVzz/h, for the isotope's tabulated quadrupole moment Q (Stone, IAEA, INDC(NDS)-0833, 2021).", "The remaining notes are on the crystal's structure and ground state.", "The gap in r²SCAN is typically 20 to 30% too narrow, by our tests."], "values": {"sites": {"Y": {"Vzz_1e21_V_per_m2": 7.96, "asymmetry": 0.0}, "As": {"Vzz_1e21_V_per_m2": -28.0, "asymmetry": 0.0, "Vzz_axis": "along c", "isotope": "75As", "quadrupole_coupling_size_MHz": 211, "highest_NQR_line_MHz": 105}, "O": {"Vzz_1e21_V_per_m2": 9.03, "asymmetry": 0.21, "isotope": "17O", "quadrupole_coupling_size_MHz": 5.59, "highest_NQR_line_MHz": 1.66}}}, "structure": {"cell": {"a": 6.092, "c": 8.114}, "sites": [["Y", "3a", 0, 0, 0], ["As", "3a", 0, 0, 0.3554], ["O", "9b", 0.1922, 0.8078, 0.8983]], "relaxed_in": "r²SCAN", "starting_structure": "a calculated one from the Alexandria database"}, "ground_state": {"method": "r²SCAN", "program": "dft", "energy_above_hull_meV_per_atom": 77, "magnetic_order": "none"}, "notes_on_the_results": {"notes": ["By Löwdin's projections, As's p orbital along the axis of Vzz holds 1.01 electrons, and the two across it 0.58 each on average. These counts move charge from anions to cations, so they compare only between sites with like neighbours, and to about 0.03 electron. In our tests such counts followed large changes of a gradient, but not always those of about 10%."]}, "run_times": {"this_property": ["r²SCAN single point with electric field gradients (5 atoms, 500 k-points): 8 s on 4 vCPUs (AMD EPYC).", "r²SCAN single point (5 atoms, 500 k-points): 9 s on 4 vCPUs (AMD EPYC).", "Together these used 68 vCPU-seconds."]}}